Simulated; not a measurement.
{"step": "Ni(CH2CHCH2)2* → Ni(CH2CHCH2)* + CH2CHCH2*", "covered_by": "H*, 3 in the cell, or 2.6 a nm²", "face": "NiSi(111)", "about": "Part of a network of reactions for the thermal atomic layer deposition of NiSi on itself. The slab was cut from the crystal at rev-vdW-DF2's lattice (a = 5.156, b = 3.364, c = 5.600 Å), and is 8.2 Å thick, with its lowest 57% of atoms held and Ni and Si outermost. In rev-vdW-DF2 it had the lowest surface energy, by only 1 to 3%, of 39 endings of 9 low-index faces that aren't polar, each in its smallest cell, at chemical potentials midway between those of the film's equilibria with its two neighbouring solids. In rev-vdW-DF2's tests of this slab with Cl, CO and an adatom, a finer k-mesh than the energies' moved an energy of adsorption by up to 0.01 eV (0.8%), a wider cell (where the site was the same) by 0.009 eV (0.7%), and more held layers by 0.03 eV (2.3%), where the percentages are of those energies' mean size.", "method": "Plane-wave PAW DFT in our DFT code. rev-vdW-DF2 made the structures and vibrations, from starts that learned potentials proposed, and r²SCAN+rVV10, optB88-vdW and RPBE are single points on those structures. optB88-vdW is close kin to rev-vdW-DF2, so their agreement shows little. RPBE has no dispersion, so it binds large fragments too weakly, to the slab and to each other. A star marks what is adsorbed. Energies are electronic, with no zero-point energy unless they say so. PET-MAD ran with D3 dispersion. The slab is Ni42Si48, with its lowest 51 atoms held, in a cell of 1.16 nm² by 25 Å, with a dipole correction. Its k-mesh is 2×2 shifted for structures and 3×3 shifted for energies, which are extrapolated from a Gaussian smearing of 0.2 eV. Each energy had a search for lower electronic states. rev-vdW-DF2's also tested for a magnet, and the other methods have spin only where it found one. In a bond or a structure the slab's atoms are marked (s) and the layer's (l), and z is from the slab's highest atom under the layer alone. Atoms count as bonded within 1.22 times the sum of their covalent radii plus 0.1 Å, and hollows of different stacking aren't told apart. Wavenumbers are with the slab held still, so by the reduced mass the stretch of a bond to one of its atoms is too low, by up to about half where that atom is much the lighter. The layer is held still too, so the stretch of a heavy atom's bond to one of its light atoms can be several times too low. The layer's copies are spectators, and whatever the equation names is added to them. Every structure has that same count, which stay whole on the slab but are arranged anew, and its energy is taken against the layer alone, as its own search arranged it, which needn't be the lowest way. What is added can squeeze the spectators into the rest of a small cell, which can cost more than on a wide face at this coverage. Only a metal atom that is added, bare or in a complex, may bond to spectators, and not if one of its ligands is their like. Any other bond to one counts as another species, and so as another step. Whether such a layer would form, or last at a process's temperature, isn't tested here. Each reactant and product is at its lowest found, in a cell of its own with the whole layer. But Ni(CH2CHCH2)2* was sought by landing the free molecule, so a lower form may lie behind a barrier. A path may pass through such a form, and the values still count from the given one.", "the_layer_alone_in_rev-vdW-DF2": {"copies_by_their_bonds": {"H to 1 Si": 3}}, "search": "The learned potential PET-MAD began 32 scans, tried tops in 64 further arrangements of the spectators, and refined the lowest. DFT tried 3 of its lowest paths, and a lower one may exist. Moves between sites, of the spectators too, are taken to be faster than the step.", "known_errors": ["Against 15 barriers of small molecules on Ru, Rh, Ir and NiAl, derived from measurements (three are those of functionals that match molecular beams, one of them RPBE), the mean absolute error was 0.41 eV (46% of the mean size) in rev-vdW-DF2, 0.50 (55%) in r²SCAN+rVV10, 0.35 (39%) in optB88-vdW and 0.16 (18%) in RPBE. On average rev-vdW-DF2 put the 7 from the gas 0.56 eV (77%) too low, the 5 splittings on the surface 0.29 eV (31%) too low and the 3 recombinations 0.28 eV (22%) too high. In rev-vdW-DF2, 29 differences between them of over 0.2 eV (0.87 on average) were 58% off, and 86% had the right sign. So rev-vdW-DF2 missed our pass mark (0.2 eV and 25%, with differences under 50% off and 85% right in sign). RPBE met it. Trends between faces are barely tested. No measured case had a halogen, a precursor or a large ligand, or was on Mo or a silicide.", "In all 26 whole reactions that were checked against tabulated enthalpies (of metal halides, carbonyls and RuO₄), all four methods put the way from the gaseous precursor to the film too far uphill, by a mean 1.6 to 1.9 eV a molecule (47% to 57% of the mean size). Their spread doesn't show this error, and how it's shared among the steps is unknown.", "That check is of clean faces. Among spectators only two values were checked, water's binding among O on Ru and CO's barrier to burning among O on Rh (with 0.44 of a layer, against the measured 0.5), and the mean absolute error was 0.18 eV (20% of the mean size) in rev-vdW-DF2, 0.33 (37%) in r²SCAN+rVV10, 0.18 (21%) in optB88-vdW and 0.27 (30%) in RPBE. These are too few for a pass.", "A lower arrangement may exist. A fragment that is no step's reactant has seldom had such a start.", "Of 161 random states and tops on covered faces, a search twice as long from another seed found one lower by over 0.1 eV for 29 (18%), by 1.12 eV at most, and only a higher one for 25. It found one for 1 of the 2 that had none.", "In 14 random cases with no spin in the narrower cells, VASP's r²SCAN+rVV10 gave the saddles' heights over their two ends within 0.008 eV of this program's on average (1.0% of their mean size), and 0.04 eV at worst."], "outcome": "The top is a saddle that was converged on DFT's forces, with a negative curvature along its mode. DFT relaxations from its two sides gave the structures before and after it. Those could stop at 0.05 eV/Å, so either may be a shelf and no true minimum.", "top_above_the_reactants_eV": {"covered": {"r²SCAN+rVV10": 0.45, "optB88-vdW": 0.57, "RPBE": 0.56}, "clean": {"rev-vdW-DF2": 0.6, "r²SCAN+rVV10": 0.63, "optB88-vdW": 0.67, "RPBE": 0.82}}, "top_above_the_free_molecule_eV": {"covered": {"rev-vdW-DF2": -1.88, "r²SCAN+rVV10": -2.13, "optB88-vdW": -1.78, "RPBE": -0.11, "range": "2.02 eV, 137% of their mean size (0.35 eV without RPBE)", "signs": "agree"}, "clean": {"rev-vdW-DF2": -2.61, "r²SCAN+rVV10": -2.93, "optB88-vdW": -2.58, "RPBE": -0.97}}, "rise_of_the_top_from_the_clean_face_eV": {"r²SCAN+rVV10": 0.8, "optB88-vdW": 0.8, "RPBE": 0.85, "signs": "agree"}, "entrance": "PET-MAD pressed the molecule through the layer onto the slab and lifted it off in several ways, and DFT relaxed only the highest point of the lowest one or two, with the height of its centre held and springs that keep its bonds from stretching far, which can raise it. A point whose layer then moved by over 0.8 Å is passed over, so the easiest way in may be lower. It lay 3.8 Å from the slab, and at -0.28 eV against the free molecule in rev-vdW-DF2. So no clear barrier over the gas was seen, but the potential may hide one further in.", "rates": {"about": "By transition-state theory, at kT/h over the highest in free energy of the top and the two sides, with no tunnelling, diffusion or count of equivalent paths. Where two fragments meet, a constant is per site, and is to be multiplied by both coverages. The adsorbate's atoms vibrate harmonically on a rigid slab, with imaginary modes and those under 50 cm⁻¹ raised to that, which understates the entropy of what is loosely bound. They leave out the layer's own vibrations and the entropy of its arrangements. The products apart have no energy here, so no rise to them is counted.", "°C": [200, 300, 400], "forward": {"rev-vdW-DF2_zero_point_change_to_the_top_eV": -0.05, "rev-vdW-DF2_prefactor_over_the_top_at_300_°C_per_s": "2.3e+12", "log10_rate_constant_per_s": {"rev-vdW-DF2": [8.2, 8.9, 9.5], "r²SCAN+rVV10": [8.0, 8.8, 9.3], "optB88-vdW": [6.7, 7.7, 8.5], "RPBE": [6.8, 7.8, 8.5], "range": [1.5, 1.2, 1.0], "range_without_RPBE": [1.5, 1.2, 1.0]}}, "from_the_gas": {"about": "Of an ideal gas that is trapped at every collision, and then either leaves or takes this step, on 15 sites a nm². It assumes a free way to where the path begins, which may be a ready hole in the layer, so the real chance may be orders of magnitude lower.", "collisions_per_site_and_s_at_10_Pa": [6800.0, 6200.0, 5700.0], "log10_chance_per_collision_if_the_way_in_is_free": {"rev-vdW-DF2": [0.0, 0.0, 0.0], "r²SCAN+rVV10": [0.0, 0.0, 0.0], "optB88-vdW": [0.0, 0.0, 0.0], "RPBE": [-5.2, -5.3, -5.3], "range": [5.2, 5.3, 5.3], "range_without_RPBE": [0.0, 0.0, 0.0]}}}, "in_rev-vdW-DF2": {"apart": {"Ni(CH2CHCH2)2*": "Ni to 3 Si; C to 1 Si (×2)"}, "along_the_path": {"before": {"eV_against_the_top_on_the_structures_mesh": -0.19, "parting_Ni1–C7_Å": 2.08, "bonded": "Ni to 2 Ni and 3 Si; C to 1 Ni (×2); C to 1 Si"}, "top": {"eV_against_the_top_on_the_structures_mesh": 0.0, "parting_Ni1–C7_Å": 2.22, "bonded": "Ni to 2 Ni and 3 Si; C to 1 Si (×2); C to 1 Ni"}, "after": {"parting_Ni1–C7_Å": 3.25, "bonded": "Ni to 1 Ni and 3 Si; C to 1 Si (×2); C to 1 Ni"}}, "at_the_top": {"bonds_to_the_slab_Å": {"Ni1–Si(s)": [2.31, 2.32, 2.34], "Ni1–Ni(s)": [2.57, 2.68], "C2–Si(s)": [2.07], "C5–Ni(s)": [2.2], "C10–Si(s)": [1.97]}, "own_bonds_Å": {"C2–C5": 1.47, "Ni1–C7": 2.22, "C5–C7": 1.42, "Ni1–C13": 2.19, "C10–C13": 1.49, "Ni1–C15": 2.14, "C13–C15": 1.41}, "bader_charge_e": -1.27, "bader_charges_e": {"Ni1": -0.04, "C2": -0.45, "C5": -0.1, "C7": -0.14, "C10": -0.57, "C13": -0.1, "C15": -0.19}, "work_function_eV": {"the_layer_alone": 4.91, "with_it": 3.99}, "wavenumbers_cm-1": "124i 107 120 138 149 155 174 197 214 230 294 316 385 398 437 465 516 665 682 696 701 804 857 883 890 921 941 999 1014 1032 1081 1146 1168 1210 1217 1343 1356 1380 1387 1440 1455 2912 2943 2981 3000 3006 3020 3039 3053 3096 3105", "to_the_nearest_spectators_Å": ["H6–H(l) 2.09", "H4–H(l) 2.64", "H3–H(l) 3.35"], "structure_Å": "Ni1 0.00 0.00 0.75; C2 -3.96 -0.47 1.75; H3 -4.71 0.20 2.18; H4 -4.10 -1.51 2.07; C5 -2.60 0.04 2.03; H6 -2.55 1.07 2.37; C7 -1.45 -0.76 2.25; H8 -1.57 -1.84 2.23; H9 -0.78 -0.40 3.04; C10 1.70 2.60 1.74; H11 1.15 3.53 1.92; H12 2.64 2.65 2.32; C13 0.88 1.42 2.17; H14 -0.04 1.63 2.71; C15 1.49 0.15 2.27; H16 2.58 0.12 2.13; H17 1.14 -0.62 2.97; Ni(s) 1.30 0.87 -1.43; Si(s) -0.68 1.82 -0.56; Si(s) -0.92 -1.81 -0.36; Ni(s) -2.40 0.16 -0.16; Si(s) 2.03 -0.84 -0.02; Si(s) -4.61 -0.58 -0.21; Si(s) 2.32 2.54 -0.12; H(l) -3.57 2.63 1.43; H(l) -5.01 -3.92 1.48; H(l) -6.46 2.59 0.62"}}, "run_times": ["a search for a fragment's layers with the learned potential PET-MAD (117 atoms): 1,780 s on 16 vCPUs (AMD EPYC).", "anneals by molecular dynamics, and relaxations with a learned potential, and not DFT (93 atoms): 86 s on one shared H100.", "relaxations with a learned potential, and not DFT (93 atoms): 1 s on one shared H100.", "rev-vdW-DF2 relaxation of a slab in our DFT code, 5 runs (93 atoms): 55 to 70 s each on 16 vCPUs (AMD EPYC).", "rev-vdW-DF2 single point on a slab in our DFT code, with a search for lower electronic states, 4 runs (93 to 110 atoms): 27 to 318 s each on 16 vCPUs (AMD EPYC).", "a search for a fragment's poses with the learned potential PET-MAD (107 atoms): 1,981 s on 16 vCPUs (AMD EPYC).", "a search for a step's saddles with the learned potential PET-MAD, 2 runs (107 to 110 atoms): 934 to 2,399 s each on 16 vCPUs (AMD EPYC, Intel Xeon).", "a search for a fragment's poses among spectators with the learned potential PET-MAD (110 atoms): 849 s on 16 vCPUs (Intel Xeon).", "rev-vdW-DF2 search for a saddle and its ends in our DFT code, with the learned potential PET-MAD choosing the steps (110 atoms): 1,594 s on 16 vCPUs (AMD EPYC).", "r²SCAN+rVV10 single point on a slab in our DFT code, with a search for lower electronic states, 2 runs (93 to 110 atoms): 171 to 229 s each on 16 vCPUs (AMD EPYC, Intel Xeon).", "optB88-vdW single point on a slab in our DFT code, with a search for lower electronic states, 2 runs (93 to 110 atoms): 61 to 107 s each on 16 vCPUs (AMD EPYC, Intel Xeon).", "RPBE single point on a slab in our DFT code, with a search for lower electronic states, 2 runs (93 to 110 atoms): 58 to 94 s each on 16 vCPUs (Intel Xeon).", "rev-vdW-DF2 force constants of an adsorbate by finite differences in our DFT code, 3 runs (110 atoms): 528 to 579 s each on 16 vCPUs (AMD EPYC)."]}